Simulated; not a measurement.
{"film": "amorphous In–Ga–Zn oxide (In:Ga:Zn = 2:1:3)", "defect": "an oxygen vacancy", "method": "Plane-wave PAW DFT in VASP 6.6.1, with the potentials In_d, Ga_d_GW, Zn, O and H, at 450 eV, in a periodic amorphous cell of about 72 metal atoms, made self-consistent at the one k-point (¼, ¼, ¼). Each run begins with a rough one in PBEsol, which in a charged cell gives a BRMIX warning, as it starts from neutral atoms. Every run is a single point at a structure that r²SCAN relaxed in our DFT code, in a cell that a learned potential had quenched. A defect's structure is a minimum from a search about one site. It needn't be the lowest there, nor its charge the stable one. The cell has one defect for about 100 O, and a uniform background cancels any charge. Its O are matched to the perfect film's by the least movement, which also names any vacant site, and a distance from the defect is from the nearest of that site and its H. r²SCAN and LAK are meta-GGAs, and HSE06 is a screened hybrid. A quadrupole coupling, as NMR sees it, is C_Q = eQV_zz/h, where V_zz is the largest principal value in size of the electric field gradient at the nucleus, with the atoms at rest and no spin. η is that tensor's asymmetry, from 0 to 1, and near 1 the sign of C_Q means little. Q is 2.85783 for ²H, −25.58 for ¹⁷O, 772 for ¹¹⁵In, 107 for ⁷¹Ga and 122 for ⁶⁷Zn, in mb (Pyykkö, Mol. Phys. 116, 1328, 2018), the last good to 8%. The cores are frozen, so their polarisation is left out. The atoms described are any H, any hydroxyl's O, the nearest metal to any H on metal and, where electrons are trapped, the nearby metal or pair of metals whose spheres gain most s electrons in r²SCAN. Beside an H, those must also match the metals that hold the electrons in our DFT code. If that leaves no O or no metal, the most changed one is added, which is that within 4 Å whose 1s level the defect moves most, up or down. In, Ga and Zn count as bonded to O within 2.65, 2.35 and 2.5 Å, and to H within 2.45, 2.2 and 2.25, and H to O within 1.3.", "film's_making": "The film is modelled by 7 cubic, periodic and stoichiometric cells of 162 atoms, with no surface and no hydrogen of their own. A learned potential cooled each from a melt, at 10 K/ps from 1,900 to 700 K, at no pressure. 3 more of this film's cells were dropped for beginning to crystallise. r²SCAN relaxed the cells to zero pressure, though a cube keeps a shear stress of about 1 GPa, and aged them: it put a vacancy (neutral, and +2) or a proton at each O, or a hydride beside each metal atom, relaxed, undid that and relaxed again, and kept any form that was over 0.04 eV lower with no O–O or metal–metal bond. A wider search can still find lower ones. A sputtered or ALD film isn't made so, and its structure may differ.", "known_errors": "Against PySCF's r²SCAN with all electrons in 11 small molecules, the gradients at In, Ga and Zn were on average 10 to 12% too small with the usual potentials, and 2 to 4% with semicore ones, which free the next s and p shells. With either they were about 4% too small at O, and 3% too large at H. In four cells of amorphous InGaZnO₄, semicore potentials raised In's by 10%, Ga's by 9% and Zn's by 4%. No value here is corrected for that. In five defects' cells with the usual potentials, a cutoff of 600 eV or four k-points moved an element's in r²SCAN by under 1% on average. No larger cell was tried, and no second code has repeated a film.", "lab_check": "Against seven measured couplings of Zn, Ga and O in crystalline oxides and hydroxides, r²SCAN's median miss was 20%, which misses our bar of 15%, LAK's 20% and HSE06's 18%. r²SCAN's were 20 to 26% too small at three Ga, 43% at the one Zn, and up to 17% too large at three O. With semicore potentials, which we tried afterwards, its median miss was 18%. We found none at In or H, or in a film.", "series": "Quadrupole couplings: oxygen vacancies in amorphous In–Ga–Zn oxide (In:Ga:Zn = 2:1:3)", "cell": {"name": "cell 4, site 155", "atoms_with_no_defect": "In24 Ga12 Zn36 O90", "side_Å": 12.63, "film's_density_g/cm³": 6.06}, "charge": "+2", "metals_about_the_vacant_site_in_the_perfect_film": "In2Zn", "atoms_within_4_Å_of_the_defect_or_described_below,_by_their_numbers_in_this_cell,_xyz_in_Å": "the vacant site: 0.00 0.00 0.00; Zn 40: -1.43 1.45 -1.26; Zn 67: 1.05 2.26 0.65; In 1: 2.17 -0.69 -1.38; O 121: 2.55 1.01 -0.02; O 98: -1.35 -2.36 -0.34; O 104: 0.05 2.61 -1.00; O 125: 0.17 1.70 2.29; O 159: -2.64 1.06 0.34; O 97: 1.25 0.69 -2.62; In 11: -2.89 -0.92 -0.21; O 139: 0.60 -1.91 -2.30; In 19: -0.11 -0.31 3.04; O 96: -2.10 -0.10 -2.32; Zn 48: -0.33 -0.35 -3.12; O 82: -0.25 -2.43 2.38; O 116: 2.99 -1.63 0.32; O 72: 2.01 -0.73 2.68; Ga 24: 3.16 -0.10 1.35; Ga 34: 0.03 -3.29 -1.20; Ga 25: 1.16 2.55 -2.56; In 7: 1.91 -2.87 1.97", "nuclei": [{"nucleus": "¹⁷O of atom 104", "is": "the most changed O within 4 Å", "neighbours_(and_how_many_O_each_metal_has)": "Zn at 1.90 Å (4 O), Ga at 1.92 Å (4 O), Zn at 1.96 Å (4 O), In at 2.27 Å (6 O)", "from_the_defect_Å": 2.8, "in_the_perfect_film": "Ga at 1.89 Å (4 O), Zn at 1.95 Å (5 O), Zn at 1.96 Å (4 O), In at 2.18 Å (6 O)", "moved_from_there_Å": 0.18, "in_the_perfect_film_in_r²SCAN": {"C_Q_MHz": -2.78, "η": 0.17}, "C_Q_MHz": {"r²SCAN": -2.0, "LAK": -2.0, "HSE06": -2.0}, "η": {"r²SCAN": 0.81, "LAK": 0.78, "HSE06": 0.75}}, {"nucleus": "⁶⁷Zn of atom 40", "is": "the most changed metal within 4 Å", "neighbours": "O at 1.90, 1.98, 1.99 and 2.04 Å; nearest metal Zn at 2.82 Å", "from_the_defect_Å": 2.39, "in_the_perfect_film": "O at 1.95, 2.02, 2.03, 2.18 and 2.25 Å; nearest metal Zn at 2.78 Å", "moved_from_there_Å": 0.4, "in_the_perfect_film_in_r²SCAN": {"C_Q_MHz": 27.2, "η": 0.27}, "C_Q_MHz": {"r²SCAN": -21.1, "LAK": -21.4, "HSE06": -22.3}, "η": {"r²SCAN": 0.16, "LAK": 0.15, "HSE06": 0.15}}], "other_atoms_within_4_Å": {"columns": "the atom (and its neighbours), its distance from the defect in Å, C_Q in MHz in the perfect film in r²SCAN, the same here in r²SCAN, LAK and HSE06, and η here in r²SCAN", "rows": ["Zn 67 (4 O) 2.57 13.0 17.2 17.5 17.7 0.22", "In 1 (5 O, was 6 O) 2.66 -131 305 302 322 0.58", "O 121 (InGaZn2) 2.74 -2.34 -1.87 -1.82 -1.90 0.53", "O 98 (In2Ga) 2.74 5.19 4.85 -4.51 5.16 0.99", "O 125 (In2Zn, was In3Zn) 2.86 2.54 2.90 2.73 3.08 0.79", "O 159 (In2Zn2) 2.86 3.11 3.46 3.19 3.60 0.19", "O 97 (InGaZn, was In2GaZn) 2.98 2.06 3.81 3.52 4.01 0.42", "In 11 (5 O) 3.04 159 -182 -180 -192 0.62", "O 139 (In2GaZn) 3.05 2.65 2.51 2.45 2.57 0.81", "In 19 (6 O, was 5 O) 3.06 -259 380 374 401 0.49", "O 96 (InZn4) 3.13 1.11 -1.90 -1.82 -1.94 0.34", "Zn 48 (4 O) 3.16 20.0 19.5 19.8 19.7 0.22", "O 82 (In3Ga) 3.41 2.11 2.05 2.00 2.08 0.77", "O 116 (In2GaZn) 3.42 2.64 -3.01 -2.86 -3.09 0.76", "O 72 (In3Ga) 3.42 3.41 -3.65 -3.48 -3.79 0.43", "Ga 24 (4 O) 3.44 18.2 20.6 20.6 21.3 0.57", "Ga 34 (4 O, was 5 O) 3.50 -12.0 -13.6 -13.6 -14.1 0.11", "Ga 25 (4 O) 3.80 17.8 15.5 15.5 15.9 0.68", "In 7 (6 O) 3.97 212 190 189 199 0.42"]}, "run_times": ["r²SCAN ground state, with core levels and field gradients, in VASP, 2 runs (161 to 162 atoms): 482 to 672 s each on 16 vCPUs (AMD EPYC, Intel Xeon).", "LAK ground state, with core levels and field gradients, in VASP (161 atoms): 791 s on 16 vCPUs (Intel Xeon).", "HSE06 ground state, with core levels and field gradients, in VASP (161 atoms): 2,615 s on 16 vCPUs (AMD EPYC)."]}